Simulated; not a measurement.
{"material": "IrSi on InGaAs₂(001)", "family": "semiconductors under one contact", "design": {"semiconductor": "InGaAs2", "face": "(001)", "contact": "IrSi"}, "name": "IrSi on InGaAs₂(001)", "semiconductor": "InGaAs2", "semiconductor_face": "(001)", "contact": "IrSi", "contact_structure": "MnP type", "contact_space_group": "Pnma", "spin": "none, so any magnetic order is left out", "terminating_element": null, "segregated_element": null, "method": "Periodic cells of alternating semiconductor and contact, each with two interfaces and its own orientation of the contact, which takes the strain. The learned potential PET-MAD chose each cell's endings and arrangement. Our DFT code then relaxed all but the semiconductor's middle in r²SCAN (PAW, 480 eV). A barrier joins r²SCAN's Fermi level to the bulk's HSE06 band edges through the electrostatic potential in that middle, with spin–orbit coupling in the valence edge. It and the interface energy are means of the cell's two interfaces. The interface energy is against the bulk semiconductor and the strained contact, whose strain energy is the learned potential's, at the chemical potentials given, which are in the middle of any range that is left free, and against the pure element for any added atoms. That with no reservoir has each cell at the potentials that favour it least, of those that the two crystals allow with the difference between the two mixed elements held as given. A relaxation has settled once its forces are under 0.12 eV/Å and the next step promises under 0.03 eV, or once they are under 0.35 eV/Å and two steps have gained under 0.03 eV.", "check_against_measurements": {"summary": "The calculated electron barriers were compared with 84 published values, for cleanly laid metals and a few silicides on 16 semiconductors, and their difference between two semiconductors under one contact was 0.42 eV off (root mean square), or 0.38 eV without two partly finished cases. Diamond, SiC, GaN and ZnO were then set aside, as their barriers had been 0.6 to 1.2 eV off in separate checks of changing the contact, and on the other eleven it was 0.30 eV off, against 0.58 eV for predicting none, with barriers that were 0.16 eV too low on average, and nearly 0.4 eV on ZnS, ZnTe and CdTe. The difference between two contacts on one III–V crystal was worse than predicting none, and so was that between two nitrides or other such compounds on Si or Ge. On Ge, counting a later comparison, six of the seven contacts that were calculated under 0.35 eV measure 0.49 to 0.60. The ordered alloys, InAs, GaSb, AlSb, AlP, BP, BAs, BeTe, CdSe, the polar faces of CdS, compound contacts on any of these but Si and Ge, hole barriers, interface energies and the effect of changing the face are unchecked.", "properties": {"electron barrier": {"bar": "missed, with an error in a change of 0.42 eV, against a bar of 0.40 and 1.50 for predicting no change, once two partly finished cases are counted", "least_change_taken_as_resolved": "0.45 eV"}}, "failed": {"a barrier's change between two contacts on one III–V crystal": "an error in a change of 0.22 eV, against a bar of 0.40 and 0.17 for predicting no change", "a barrier's change between two nitrides or other such compounds on Si or Ge": "an error in a change of 0.36 eV, against a bar of 0.40 and 0.26 for predicting no change"}}, "notes": ["arsenic's chemical potential is against its layers as r²SCAN relaxed them, which lie much further apart than in grey arsenic", "every interface is clean and at 0 K; the search lets the outer 3 to 4 Å of each crystal mix, which for a reactive metal can take up most or all of the contact, as that may be only 11 Å thick", "the search is short and can miss the lowest arrangement, and the barriers have no image lowering or band bending", "the k-mesh is shifted to leave out the zone's centre, so states at a band's very edge aren't sampled; a negative barrier means that the Fermi level lies in the band, and its size is rough", "VASP supplied the band edges' small steps from the k-mesh to the true extrema, and the spin–orbit shift", "the two mixed elements' chemical potentials differ as the energies of formation of InAs and GaAs do, or as nearly as the contact allows", "InGaAs₂ is an ordered crystal, which stands for the alloy with equal parts"], "caution": "Some of these results are doubtful; see the notes after them.", "electron_barrier_eV": 0.0, "hole_barrier_eV": 0.51, "hse06_band_gap_eV": 0.52, "interface_energy_J_per_m2": 1.29, "interface_energy_with_no_reservoir_J_per_m2": 1.61, "values_are": "means over the cells", "cells_without_a_result": 0, "barrier_standard_error_eV": 0.07, "barrier_standard_error_is": "from the difference between a cell's two interfaces", "chemical_potentials_against_the_elements_eV": {"In": -0.36, "Ga": -0.49, "As": -0.36, "Ir": -0.73, "Si": -0.73}, "cells": [{"contact_face": "(101)", "contact_strains_percent": [-0.7, -4.3], "area_angstrom2": 103.5, "formula": "As49Ga24In26Ir48Si48", "electron_barrier_eV": -0.07, "hole_barrier_eV": 0.59, "interface_energy_J_per_m2": 1.11, "rough_electron_barriers_at_the_semiconductors_upper_and_lower_faces_from_the_field_in_its_middle_eV": [-0.23, 0.09], "k_mesh": [4, 2, 1], "largest_force_eV_per_angstrom": 0.052, "relaxation_settled": true, "thickest_mixed_layer_angstrom": 0.0, "contact_atoms": 96, "contact_atoms_over_3.6_angstrom_from_the_semiconductors": 66, "structure_from_the_learned_potential": {"lattice_angstrom": [[8.308, 0.0, 0.0], [0.0, 12.462, 0.0], [-0.333, -1.799, 37.586]], "species": ["Ir", "Ir", "Ir", "Ir", "Ir", "Ir", "Ir", "Ir", "Si", "Si", "Si", "Si", "Si", "Si", "Si", "Si", "Si", "Si", "Si", "Si", "Si", "Si", "Si", "Si", "Ir", "Ir", "Ir", "Ir", "Ir", "Ir", "Ir", "Ir", "As", "In", "In", "In", "In", "In", "In", "In", "As", "As", "As", "As", "As", "As", "Ga", "Ga", "Ga", "Ga", "Ga", "Ga", "As", "As", "As", "As", "As", "As", "In", "In", "In", "In", "In", "In", "As", "As", "As", "As", "As", "As", "Ga", "Ga", "Ga", "Ga", "Ga", "Ga", "As", "As", "As", "As", "As", "As", "In", "In", "In", "In", "In", "In", "As", "As", "As", "As", "As", "As", "Ga", "Ga", "Ga", "Ga", "Ga", "Ga", "As", "As", "As", "As", "As", "As", "In", "In", "In", "In", "In", "In", "As", "As", "As", "As", "As", "As", "Ga", "Ga", "Ga", "Ga", "Ga", "Ga", "As", "As", "As", "As", "As", "As", "In", "Ir", "Ir", "Ir", "Ir", "Ir", "Ir", "Ir", "Ir", "Si", "Si", "Si", "Si", "Si", "Si", "Si", "Si", "Si", "Si", "Si", "Si", "Si", "Si", "Si", "Ir", "Ir", "Ir", "Ir", "Ir", "Si", "Ir", "Ir", "Ir", "Ir", "Ir", "Ir", "Ir", "Ir", "Ir", "Ir", "Ir", "Si", "Si", "Si", "Si", "Si", "Si", "Si", "Si", "Si", "Si", "Si", "Si", "Si", "Si", "Si", "Si", "Ir", "Ir", "Ir", "Ir", "Ir", "Ir", "Ir", "Ir"], "cartesian_positions_angstrom": [[3.454, 1.625, -15.223], [3.461, 10.882, -15.226], [7.638, 3.22, -15.211], [7.619, 9.242, -15.208], [3.43, 4.703, -15.22], [3.428, 7.726, -15.227], [7.654, 6.22, -15.182], [7.587, 12.49, -15.181], [5.256, 3.202, -14.969], [5.232, 9.264, -14.989], [5.252, 6.22, -14.935], [5.206, 12.48, -14.928], [1.619, 12.473, -14.51], [1.644, 3.154, -14.423], [1.652, 9.316, -14.428], [1.645, 6.224, -14.378], [8.012, 10.836, -13.425], [8.029, 1.641, -13.402], [8.108, 4.703, -13.216], [8.103, 7.756, -13.231], [4.453, 1.716, -13.012], [4.482, 10.778, -13.019], [4.406, 7.738, -12.822], [4.406, 4.72, -12.804], [6.237, 6.214, -12.742], [6.23, 3.228, -12.738], [6.221, 9.214, -12.747], [6.16, 0.048, -12.653], [2.082, 10.964, -12.718], [2.082, 1.511, -12.702], [2.112, 7.798, -12.614], [2.114, 4.656, -12.602], [3.807, 12.464, -11.274], [0.272, 12.456, -11.081], [2.055, 2.913, -10.376], [2.058, 9.552, -10.39], [2.074, 6.235, -10.355], [6.207, 2.468, -10.232], [6.198, 9.971, -10.242], [6.262, 6.236, -10.154], [0.04, 10.355, -8.734], [0.044, 2.116, -8.718], [4.072, 10.289, -8.716], [4.077, 2.181, -8.711], [0.064, 6.236, -8.605], [4.126, 6.237, -8.629], [0.02, 0.001, -7.322], [8.319, 4.159, -7.246], [8.319, 8.313, -7.248], [4.114, 12.466, -7.393], [4.173, 4.168, -7.26], [4.17, 8.306, -7.261], [6.211, -0.0, -5.989], [6.242, 4.154, -5.905], [6.241, 8.31, -5.906], [2.083, 12.462, -5.948], [2.092, 4.152, -5.906], [2.09, 8.311, -5.906], [6.231, 10.385, -4.323], [6.231, 2.077, -4.323], [6.231, 6.231, -4.323], [2.077, 10.385, -4.323], [2.077, 2.077, -4.323], [2.077, 6.231, -4.323], [0.0, 10.385, -2.726], [8.308, 2.077, -2.726], [8.308, 6.231, -2.726], [4.154, 10.385, -2.726], [4.154, 2.077, -2.726], [4.154, 6.231, -2.726], [0.0, 0.0, -1.363], [8.308, 4.154, -1.363], [8.308, 8.308, -1.363], [4.154, 12.462, -1.363], [4.154, 4.154, -1.363], [4.154, 8.308, -1.363], [6.231, 0.0, 0.0], [6.231, 4.154, 0.0], [6.231, 8.308, 0.0], [2.077, 12.462, 0.0], [2.077, 4.154, 0.0], [2.077, 8.308, 0.0], [6.231, 10.385, 1.597], [6.231, 2.077, 1.597], [6.231, 6.231, 1.597], [2.077, 10.385, 1.597], [2.077, 2.077, 1.597], [2.077, 6.231, 1.597], [0.0, 10.385, 3.195], [8.308, 2.077, 3.195], [8.308, 6.231, 3.195], [4.154, 10.385, 3.195], [4.154, 2.077, 3.195], [4.154, 6.231, 3.195], [0.0, 0.0, 4.557], [8.308, 4.154, 4.557], [8.308, 8.308, 4.557], [4.154, 12.462, 4.557], [4.154, 4.154, 4.557], [4.154, 8.308, 4.557], [6.228, -0.021, 5.92], [6.237, 4.184, 5.907], [6.234, 8.33, 5.961], [2.081, 12.437, 5.89], [2.072, 4.176, 5.961], [2.073, 8.25, 5.974], [6.219, 2.092, 7.439], [2.091, 2.038, 7.461], [2.085, 10.38, 7.483], [6.229, 6.235, 7.523], [6.207, 10.41, 7.578], [2.079, 6.202, 7.658], [-0.008, 1.967, 9.016], [4.165, 2.052, 9.042], [0.046, 10.482, 9.13], [4.09, 10.431, 9.166], [4.232, 6.184, 9.228], [8.216, 6.187, 9.276], [0.016, 8.454, 10.479], [-0.014, 3.89, 10.479], [4.217, 8.334, 10.495], [4.223, 4.027, 10.517], [4.204, 0.073, 10.532], [8.222, 0.041, 10.599], [2.114, 8.1, 11.8], [2.064, 0.633, 11.763], [6.224, 3.322, 11.853], [6.248, 8.761, 11.882], [2.106, 4.257, 11.916], [6.181, 12.269, 12.069], [7.664, 6.071, 12.352], [1.922, 6.221, 13.588], [6.114, 10.404, 13.744], [6.113, 1.615, 13.728], [1.984, 2.553, 13.702], [6.092, 4.488, 13.971], [6.13, 7.544, 14.016], [1.983, 9.121, 13.978], [2.004, 12.129, 13.964], [3.825, 10.61, 14.034], [3.688, 4.458, 14.039], [3.864, 1.224, 14.072], [3.823, 7.571, 14.151], [0.114, 10.623, 14.428], [0.083, 1.293, 14.437], [0.283, 4.369, 14.515], [0.168, 7.613, 14.714], [6.528, 12.223, 15.41], [6.624, 2.934, 15.67], [6.609, 9.106, 15.736], [6.629, 5.977, 15.733], [3.004, 2.824, 16.035], [3.015, 9.14, 16.191], [2.972, 12.19, 16.152], [0.52, 12.218, 16.331], [0.689, 5.91, 16.358], [0.662, 2.798, 16.341], [4.828, 10.698, 16.39], [4.815, 1.29, 16.345], [3.0, 5.999, 16.119], [4.709, 4.421, 16.4], [4.756, 7.535, 16.474], [0.628, 9.225, 16.468], [6.728, 5.957, 18.133], [6.705, 9.119, 18.166], [6.708, 12.251, 18.122], [6.712, 2.866, 18.098], [2.555, 4.394, 18.133], [2.55, 7.545, 18.167], [2.579, 10.717, 18.146], [2.581, 1.307, 18.094], [0.2, 4.406, 18.357], [0.18, 7.549, 18.382], [0.176, 10.698, 18.385], [0.203, 1.304, 18.34], [4.871, 4.411, 18.831], [4.893, 7.544, 18.903], [4.908, 10.692, 18.874], [4.897, 1.313, 18.824], [2.989, 5.958, 19.906], [3.0, 9.107, 19.915], [3.017, 12.254, 19.918], [3.002, 2.869, 19.908], [7.721, 5.961, 20.418], [7.715, 9.1, 20.441], [7.693, 12.252, 20.406], [7.702, 2.88, 20.394], [5.332, 5.927, 20.627], [5.332, 9.121, 20.652], [5.332, 12.274, 20.653], [5.328, 2.872, 20.622], [1.177, 4.399, 20.646], [1.183, 7.536, 20.658], [1.181, 10.696, 20.644], [1.191, 1.328, 20.626]]}, "structure_relaxed_in_r2scan": {"lattice_angstrom": [[8.308, 0.0, 0.0], [0.0, 12.462, 0.0], [-0.278, -1.809, 37.576]], "species": ["Ir", "Ir", "Ir", "Ir", "Ir", "Ir", "Ir", "Ir", "Si", "Si", "Si", "Si", "Si", "Si", "Si", "Si", "Si", "Si", "Si", "Si", "Si", "Si", "Si", "Si", "Ir", "Ir", "Ir", "Ir", "Ir", "Ir", "Ir", "Ir", "As", "In", "In", "In", "In", "In", "In", "In", "As", "As", "As", "As", "As", "As", "Ga", "Ga", "Ga", "Ga", "Ga", "Ga", "As", "As", "As", "As", "As", "As", "In", "In", "In", "In", "In", "In", "As", "As", "As", "As", "As", "As", "Ga", "Ga", "Ga", "Ga", "Ga", "Ga", "As", "As", "As", "As", "As", "As", "In", "In", "In", "In", "In", "In", "As", "As", "As", "As", "As", "As", "Ga", "Ga", "Ga", "Ga", "Ga", "Ga", "As", "As", "As", "As", "As", "As", "In", "In", "In", "In", "In", "In", "As", "As", "As", "As", "As", "As", "Ga", "Ga", "Ga", "Ga", "Ga", "Ga", "As", "As", "As", "As", "As", "As", "In", "Ir", "Ir", "Ir", "Ir", "Ir", "Ir", "Ir", "Ir", "Si", "Si", "Si", "Si", "Si", "Si", "Si", "Si", "Si", "Si", "Si", "Si", "Si", "Si", "Si", "Ir", "Ir", "Ir", "Ir", "Ir", "Si", "Ir", "Ir", "Ir", "Ir", "Ir", "Ir", "Ir", "Ir", "Ir", "Ir", "Ir", "Si", "Si", "Si", "Si", "Si", "Si", "Si", "Si", "Si", "Si", "Si", "Si", "Si", "Si", "Si", "Si", "Ir", "Ir", "Ir", "Ir", "Ir", "Ir", "Ir", "Ir"], "cartesian_positions_angstrom": [[3.413, 1.676, -15.205], [3.401, 10.992, -15.302], [7.646, 3.25, -15.186], [7.573, 9.113, -15.272], [3.42, 4.671, -15.17], [3.404, 7.654, -15.223], [7.656, 6.172, -15.169], [7.586, 12.636, -15.152], [5.258, 3.203, -14.914], [5.164, 9.29, -15.1], [5.242, 6.204, -14.886], [5.191, 12.527, -14.957], [1.596, 12.508, -14.534], [1.606, 3.168, -14.396], [1.634, 9.309, -14.494], [1.6, 6.214, -14.366], [7.997, 10.815, -13.576], [8.044, 1.694, -13.335], [8.082, 4.72, -13.089], [8.064, 7.784, -13.154], [4.418, 1.708, -13.006], [4.418, 10.788, -13.119], [4.413, 7.783, -12.875], [4.418, 4.712, -12.778], [6.237, 6.234, -12.716], [6.24, 3.132, -12.699], [6.209, 9.345, -12.804], [6.121, 0.029, -12.638], [2.058, 10.978, -12.763], [2.065, 1.476, -12.665], [2.094, 7.845, -12.642], [2.106, 4.649, -12.581], [3.712, 12.429, -11.291], [0.232, 12.361, -11.156], [2.015, 2.911, -10.384], [2.019, 9.559, -10.442], [2.076, 6.264, -10.389], [6.234, 2.334, -10.195], [6.204, 10.103, -10.283], [6.257, 6.246, -10.131], [0.048, 10.335, -8.709], [0.072, 2.125, -8.664], [4.049, 10.297, -8.738], [4.051, 2.148, -8.712], [0.074, 6.232, -8.605], [4.104, 6.231, -8.62], [0.041, -0.012, -7.31], [8.301, 4.169, -7.233], [8.304, 8.292, -7.242], [4.105, 12.449, -7.403], [4.168, 4.153, -7.274], [4.169, 8.307, -7.279], [6.21, -0.002, -5.994], [6.225, 4.159, -5.896], [6.228, 8.308, -5.901], [2.095, 12.458, -5.93], [2.087, 4.152, -5.904], [2.087, 8.313, -5.907], [6.231, 10.385, -4.323], [6.231, 2.077, -4.323], [6.231, 6.231, -4.323], [2.077, 10.385, -4.323], [2.077, 2.077, -4.323], [2.077, 6.231, -4.323], [0.0, 10.385, -2.726], [8.308, 2.077, -2.726], [8.308, 6.231, -2.726], [4.154, 10.385, -2.726], [4.154, 2.077, -2.726], [4.154, 6.231, -2.726], [0.0, 0.0, -1.363], [8.308, 4.154, -1.363], [8.308, 8.308, -1.363], [4.154, 12.462, -1.363], [4.154, 4.154, -1.363], [4.154, 8.308, -1.363], [6.231, 0.0, 0.0], [6.231, 4.154, 0.0], [6.231, 8.308, 0.0], [2.077, 12.462, 0.0], [2.077, 4.154, 0.0], [2.077, 8.308, 0.0], [6.231, 10.385, 1.597], [6.231, 2.077, 1.597], [6.231, 6.231, 1.597], [2.077, 10.385, 1.597], [2.077, 2.077, 1.597], [2.077, 6.231, 1.597], [0.0, 10.385, 3.195], [8.308, 2.077, 3.195], [8.308, 6.231, 3.195], [4.154, 10.385, 3.195], [4.154, 2.077, 3.195], [4.154, 6.231, 3.195], [0.0, 0.0, 4.557], [8.308, 4.154, 4.557], [8.308, 8.308, 4.557], [4.154, 12.462, 4.557], [4.154, 4.154, 4.557], [4.154, 8.308, 4.557], [6.225, -0.013, 5.929], [6.23, 4.192, 5.897], [6.23, 8.343, 5.949], [2.078, 12.429, 5.89], [2.075, 4.163, 5.95], [2.075, 8.274, 5.955], [6.189, 2.114, 7.454], [2.08, 2.028, 7.473], [2.085, 10.381, 7.511], [6.231, 6.244, 7.518], [6.193, 10.408, 7.597], [2.093, 6.213, 7.616], [-0.032, 1.993, 9.024], [4.142, 2.045, 9.08], [0.029, 10.473, 9.143], [4.09, 10.41, 9.198], [4.218, 6.212, 9.202], [8.258, 6.224, 9.21], [0.026, 8.442, 10.508], [0.004, 3.974, 10.434], [4.204, 8.315, 10.55], [4.184, 4.074, 10.49], [4.162, 0.046, 10.578], [8.183, 0.048, 10.599], [2.101, 8.126, 11.87], [2.006, 0.622, 11.748], [6.236, 3.422, 11.787], [6.252, 8.72, 11.921], [2.084, 4.296, 11.962], [6.173, 12.238, 12.101], [7.794, 6.159, 12.479], [1.991, 6.262, 13.67], [6.2, 10.377, 13.772], [6.193, 1.713, 13.595], [2.033, 2.491, 13.631], [6.188, 4.508, 13.949], [6.218, 7.568, 14.103], [2.081, 9.121, 14.079], [2.072, 12.127, 13.98], [3.91, 10.596, 14.144], [3.774, 4.522, 14.049], [3.96, 1.177, 14.073], [3.911, 7.584, 14.261], [0.212, 10.608, 14.385], [0.162, 1.196, 14.407], [0.36, 4.336, 14.5], [0.277, 7.638, 14.881], [6.619, 12.213, 15.473], [6.704, 2.916, 15.623], [6.676, 9.132, 15.808], [6.721, 5.955, 15.749], [3.036, 2.834, 15.977], [3.158, 9.118, 16.324], [3.059, 12.226, 16.142], [0.588, 12.242, 16.354], [0.753, 5.778, 16.361], [0.69, 2.715, 16.291], [4.913, 10.776, 16.427], [4.901, 1.374, 16.295], [3.06, 5.964, 16.144], [4.803, 4.364, 16.372], [4.859, 7.396, 16.552], [0.723, 9.351, 16.537], [6.801, 5.859, 18.146], [6.754, 9.199, 18.2], [6.746, 12.311, 18.134], [6.774, 2.827, 18.094], [2.628, 4.289, 18.094], [2.585, 7.413, 18.163], [2.634, 10.849, 18.145], [2.657, 1.369, 18.063], [0.277, 4.36, 18.364], [0.198, 7.554, 18.347], [0.225, 10.743, 18.432], [0.281, 1.308, 18.348], [4.927, 4.356, 18.809], [4.997, 7.528, 18.993], [4.933, 10.742, 18.874], [4.937, 1.326, 18.791], [3.072, 5.893, 19.908], [3.004, 9.115, 19.825], [3.084, 12.308, 19.933], [3.086, 2.859, 19.946], [7.772, 5.893, 20.39], [7.814, 9.093, 20.5], [7.739, 12.304, 20.415], [7.74, 2.881, 20.404], [5.377, 5.784, 20.626], [5.409, 9.262, 20.662], [5.376, 12.339, 20.667], [5.372, 2.811, 20.634], [1.269, 4.34, 20.63], [1.242, 7.431, 20.633], [1.226, 10.797, 20.629], [1.263, 1.37, 20.614]]}}, {"contact_face": "(100)", "contact_strains_percent": [5.6, -3.8], "area_angstrom2": 103.5, "formula": "As49Ga22In24Ir57Si53", "electron_barrier_eV": -0.06, "hole_barrier_eV": 0.57, "interface_energy_J_per_m2": 1.42, "rough_electron_barriers_at_the_semiconductors_upper_and_lower_faces_from_the_field_in_its_middle_eV": [-0.22, 0.11], "depth_of_the_deepest_atom_whose_bonding_differs_from_the_bulks_angstrom": 4.2, "k_mesh": [4, 2, 1], "largest_force_eV_per_angstrom": 0.096, "relaxation_settled": true, "thickest_mixed_layer_angstrom": 0.2, "contact_atoms": 110, "contact_atoms_over_3.6_angstrom_from_the_semiconductors": 73, "structure_from_the_learned_potential": {"lattice_angstrom": [[4.154, 8.308, 0.0], [-8.308, 8.308, 0.0], [-0.239, 2.022, 38.386]], "species": ["Si", "Si", "Si", "Si", "Si", "Si", "Si", "Si", "Si", "Si", "Ir", "Ir", "Ir", "Ir", "Ir", "Ir", "Ir", "Ir", "Ir", "Ir", "Si", "Si", "Si", "As", "As", "As", "As", "As", "As", "As", "In", "In", "In", "In", "In", "Ga", "In", "As", "As", "As", "As", "As", "As", "Ga", "Ga", "Ga", "Ga", "Ga", "Ga", "As", "As", "As", "As", "As", "As", "In", "In", "In", "In", "In", "In", "As", "As", "As", "As", "As", "As", "Ga", "Ga", "Ga", "Ga", "Ga", "Ga", "As", "As", "As", "As", "As", "As", "In", "In", "In", "In", "In", "In", "As", "As", "As", "As", "As", "As", "Ga", "Ga", "Ga", "Ga", "Ga", "Ga", "As", "As", "As", "As", "As", "As", "In", "In", "In", "In", "In", "In", "As", "As", "As", "As", "As", "As", "Ga", "Ir", "Ir", "Ir", "Ga", "Ir", "Ir", "Ga", "Ir", "Ir", "Si", "Si", "Si", "Si", "Si", "Si", "Si", "Si", "Si", "Si", "Ir", "Ir", "Ir", "Ir", "Ir", "Ir", "Ir", "Ir", "Ir", "Ir", "Si", "Si", "Si", "Si", "Si", "Si", "Si", "Si", "Si", "Si", "Ir", "Ir", "Ir", "Ir", "Ir", "Ir", "Ir", "Ir", "Ir", "Ir", "Si", "Si", "Si", "Si", "Si", "Si", "Si", "Si", "Si", "Si", "Ir", "Ir", "Ir", "Ir", "Ir", "Ir", "Ir", "Ir", "Ir", "Ir", "Si", "Si", "Si", "Si", "Si", "Si", "Si", "Si", "Si", "Si", "Ir", "Ir", "Ir", "Ir", "Ir", "Ir", "Ir", "Ir", "Ir", "Ir"], "cartesian_positions_angstrom": [[-4.359, 10.69, -15.876], [-5.19, 14.011, -15.869], [-2.67, 4.082, -15.832], [-3.513, 7.397, -15.797], [2.273, 9.053, -15.823], [-0.148, 6.549, -15.069], [-1.774, 13.234, -15.082], [-1.083, 9.929, -15.047], [0.676, 3.222, -15.061], [-6.899, 8.178, -14.978], [-2.805, 11.322, -14.076], [-5.5, 12.076, -14.106], [-1.894, 7.857, -14.016], [1.069, 10.634, -14.045], [2.056, 7.18, -14.086], [-3.824, 5.548, -14.023], [-3.582, 14.366, -14.041], [-0.312, 1.285, -14.005], [-1.036, 4.555, -13.976], [-4.738, 8.835, -13.94], [1.163, 5.168, -13.201], [-6.445, 10.161, -13.032], [-5.596, 6.805, -13.058], [0.305, 8.53, -13.066], [-0.651, 11.898, -12.894], [-2.957, 9.439, -12.423], [-2.178, 6.053, -12.368], [-1.449, 2.707, -12.344], [3.722, 7.68, -12.387], [-3.977, 12.623, -12.299], [-6.321, 10.673, -10.419], [1.41, 8.376, -10.547], [-6.143, 5.998, -10.495], [2.021, 5.382, -10.349], [-2.058, 11.015, -10.274], [-1.944, 2.834, -9.808], [-2.097, 5.511, -9.792], [-4.144, 14.48, -8.84], [0.056, 10.41, -8.694], [0.091, 6.246, -8.589], [-4.199, 10.428, -8.761], [0.038, 2.096, -8.621], [-4.267, 6.236, -8.605], [-0.04, 12.49, -7.224], [-4.179, 8.368, -7.332], [-4.144, 12.477, -7.36], [-0.01, -0.076, -7.373], [0.075, 4.14, -7.199], [0.006, 8.344, -7.234], [-2.116, 12.448, -5.913], [-6.256, 8.307, -5.952], [2.148, 4.161, -5.9], [2.104, 8.306, -5.932], [-2.069, 4.156, -5.918], [-2.103, 8.32, -5.939], [-2.077, 10.385, -4.323], [-2.077, 14.54, -4.323], [-6.231, 10.385, -4.323], [2.077, 6.231, -4.323], [2.077, 10.385, -4.323], [-2.077, 6.231, -4.323], [0.0, 10.385, -2.726], [-4.154, 6.231, -2.726], [-4.154, 10.385, -2.726], [-4.154, 14.54, -2.726], [0.0, 2.077, -2.726], [0.0, 6.231, -2.726], [0.0, 12.462, -1.363], [-4.154, 8.308, -1.363], [-4.154, 12.462, -1.363], [0.0, 0.0, -1.363], [0.0, 4.154, -1.363], [0.0, 8.308, -1.363], [-2.077, 12.462, 0.0], [-6.231, 8.308, 0.0], [2.077, 4.154, 0.0], [2.077, 8.308, 0.0], [-2.077, 4.154, 0.0], [-2.077, 8.308, 0.0], [-2.077, 10.385, 1.597], [-2.077, 14.54, 1.597], [-6.231, 10.385, 1.597], [2.077, 6.231, 1.597], [2.077, 10.385, 1.597], [-2.077, 6.231, 1.597], [0.0, 10.385, 3.195], [-4.154, 6.231, 3.195], [-4.154, 10.385, 3.195], [-4.154, 14.54, 3.195], [0.0, 2.077, 3.195], [0.0, 6.231, 3.195], [0.0, 12.462, 4.557], [-4.154, 8.308, 4.557], [-4.154, 12.462, 4.557], [0.0, 0.0, 4.557], [0.0, 4.154, 4.557], [0.0, 8.308, 4.557], [-2.1, 12.429, 5.852], [-6.239, 8.461, 6.006], [2.079, 4.015, 6.043], [2.096, 8.147, 5.923], [-2.041, 4.214, 5.919], [-2.092, 8.198, 5.94], [-2.57, 14.55, 7.264], [-1.93, 2.023, 7.273], [-2.016, 10.337, 7.407], [-2.226, 6.163, 7.694], [2.126, 6.067, 7.652], [-6.142, 10.385, 7.931], [-4.718, 5.717, 8.941], [0.182, 10.681, 9.04], [-0.765, 1.567, 9.574], [0.208, 7.126, 9.23], [-3.398, 11.239, 9.525], [-4.087, 14.744, 9.565], [-2.281, 7.807, 9.995], [-1.553, 10.052, 10.666], [-2.486, 13.214, 10.563], [-5.567, 10.6, 10.563], [-7.069, 8.463, 10.568], [1.815, 5.805, 10.586], [1.154, 8.993, 10.61], [0.485, 3.57, 10.599], [-3.888, 4.183, 10.709], [-4.627, 7.256, 10.774], [-4.668, 12.68, 11.569], [-3.794, 9.352, 11.661], [-2.183, 2.795, 11.572], [-2.954, 6.019, 11.878], [2.704, 7.678, 11.844], [-0.415, 8.596, 12.402], [-1.249, 11.86, 12.451], [0.411, 5.423, 12.445], [-6.193, 6.831, 12.513], [-7.051, 10.26, 12.524], [-0.482, 3.351, 13.188], [-3.792, 16.516, 13.227], [-2.162, 9.865, 13.411], [-2.957, 13.177, 13.359], [-4.908, 10.893, 13.354], [-1.3, 6.648, 13.363], [2.629, 5.811, 13.359], [1.75, 9.349, 13.367], [-3.238, 4.158, 13.442], [-4.087, 7.582, 13.493], [-0.052, 10.504, 14.416], [-4.951, 5.524, 14.401], [-5.821, 8.886, 14.384], [1.633, 3.865, 14.339], [0.919, 7.244, 14.372], [-2.472, 8.046, 15.221], [-3.327, 11.349, 15.149], [-4.123, 14.666, 15.148], [-0.832, 1.4, 15.126], [-1.645, 4.712, 15.176], [-1.628, 10.053, 16.159], [-2.438, 13.332, 16.116], [-7.446, 8.382, 16.064], [0.056, 3.376, 16.069], [-0.758, 6.705, 16.119], [1.172, 9.067, 16.118], [0.358, 12.385, 16.16], [-4.632, 7.406, 16.173], [-5.474, 10.728, 16.125], [2.021, 5.72, 16.092], [-2.079, 2.756, 17.098], [-2.912, 6.083, 17.122], [-3.77, 9.412, 17.135], [-4.578, 12.724, 17.102], [2.883, 7.733, 17.08], [-0.435, 8.574, 17.887], [-1.253, 11.9, 17.905], [-6.247, 6.911, 17.887], [-7.075, 10.239, 17.878], [0.409, 5.251, 17.866], [-2.134, 9.906, 18.887], [-2.961, 13.225, 18.852], [-3.796, 16.551, 18.824], [-0.468, 3.256, 18.844], [-1.29, 6.569, 18.873], [1.712, 9.218, 18.846], [-3.265, 4.222, 18.881], [-4.1, 7.554, 18.889], [-4.938, 10.872, 18.887], [2.55, 5.876, 18.829], [0.008, 10.535, 19.857], [-4.972, 5.549, 19.836], [-5.818, 8.87, 19.837], [1.657, 3.875, 19.839], [0.847, 7.206, 19.827], [-2.463, 8.05, 20.624], [-3.323, 11.353, 20.631], [-4.154, 14.685, 20.591], [-0.832, 1.386, 20.607], [-1.655, 4.704, 20.631], [-1.602, 10.053, 21.635], [-2.443, 13.372, 21.582], [-7.431, 8.377, 21.588], [0.045, 3.374, 21.616], [-0.766, 6.705, 21.625], [1.167, 9.063, 21.57], [0.335, 12.403, 21.612], [-4.617, 7.427, 21.599], [-5.477, 10.703, 21.652], [1.995, 5.726, 21.545]]}, "structure_relaxed_in_r2scan": {"lattice_angstrom": [[4.154, 8.308, 0.0], [-8.308, 8.308, 0.0], [-0.234, 2.043, 38.403]], "species": ["Si", "Si", "Si", "Si", "Si", "Si", "Si", "Si", "Si", "Si", "Ir", "Ir", "Ir", "Ir", "Ir", "Ir", "Ir", "Ir", "Ir", "Ir", "Si", "Si", "Si", "As", "As", "As", "As", "As", "As", "As", "In", "In", "In", "In", "In", "Ga", "In", "As", "As", "As", "As", "As", "As", "Ga", "Ga", "Ga", "Ga", "Ga", "Ga", "As", "As", "As", "As", "As", "As", "In", "In", "In", "In", "In", "In", "As", "As", "As", "As", "As", "As", "Ga", "Ga", "Ga", "Ga", "Ga", "Ga", "As", "As", "As", "As", "As", "As", "In", "In", "In", "In", "In", "In", "As", "As", "As", "As", "As", "As", "Ga", "Ga", "Ga", "Ga", "Ga", "Ga", "As", "As", "As", "As", "As", "As", "In", "In", "In", "In", "In", "In", "As", "As", "As", "As", "As", "As", "Ga", "Ir", "Ir", "Ir", "Ga", "Ir", "Ir", "Ga", "Ir", "Ir", "Si", "Si", "Si", "Si", "Si", "Si", "Si", "Si", "Si", "Si", "Ir", "Ir", "Ir", "Ir", "Ir", "Ir", "Ir", "Ir", "Ir", "Ir", "Si", "Si", "Si", "Si", "Si", "Si", "Si", "Si", "Si", "Si", "Ir", "Ir", "Ir", "Ir", "Ir", "Ir", "Ir", "Ir", "Ir", "Ir", "Si", "Si", "Si", "Si", "Si", "Si", "Si", "Si", "Si", "Si", "Ir", "Ir", "Ir", "Ir", "Ir", "Ir", "Ir", "Ir", "Ir", "Ir", "Si", "Si", "Si", "Si", "Si", "Si", "Si", "Si", "Si", "Si", "Ir", "Ir", "Ir", "Ir", "Ir", "Ir", "Ir", "Ir", "Ir", "Ir"], "cartesian_positions_angstrom": [[-4.359, 10.695, -15.9], [-5.183, 14.022, -15.881], [-2.666, 4.042, -15.816], [-3.52, 7.35, -15.856], [2.265, 9.057, -15.862], [-0.224, 6.5, -15.077], [-1.796, 13.212, -15.106], [-1.059, 9.929, -15.076], [0.706, 3.195, -15.098], [-6.942, 8.153, -14.992], [-2.81, 11.29, -14.081], [-5.532, 12.077, -14.082], [-1.938, 7.885, -14.05], [1.077, 10.53, -14.035], [1.949, 7.161, -14.057], [-3.88, 5.632, -14.003], [-3.606, 14.301, -14.031], [-0.332, 1.328, -13.991], [-1.052, 4.425, -13.934], [-4.787, 8.695, -13.939], [1.13, 5.133, -13.24], [-6.423, 10.13, -13.082], [-5.696, 6.756, -13.016], [0.223, 8.504, -13.005], [-0.637, 11.874, -12.909], [-3.021, 9.394, -12.445], [-2.142, 6.06, -12.422], [-1.484, 2.624, -12.274], [3.719, 7.685, -12.464], [-3.953, 12.576, -12.291], [-6.31, 10.604, -10.45], [1.417, 8.297, -10.547], [-6.218, 6.404, -10.435], [2.006, 5.339, -10.35], [-1.938, 10.838, -10.381], [-1.933, 2.924, -9.789], [-2.094, 5.575, -9.812], [-4.192, 14.516, -8.796], [0.102, 10.411, -8.692], [0.091, 6.22, -8.563], [-4.133, 10.449, -8.796], [0.043, 2.098, -8.612], [-4.272, 6.271, -8.596], [-0.038, 12.508, -7.228], [-4.145, 8.399, -7.327], [-4.123, 12.481, -7.361], [-0.015, -0.052, -7.346], [0.066, 4.14, -7.181], [0.018, 8.316, -7.246], [-2.106, 12.45, -5.908], [-6.237, 8.319, -5.954], [2.158, 4.158, -5.894], [2.102, 8.311, -5.915], [-2.082, 4.154, -5.906], [-2.084, 8.326, -5.933], [-2.077, 10.385, -4.323], [-2.077, 14.54, -4.323], [-6.231, 10.385, -4.323], [2.077, 6.231, -4.323], [2.077, 10.385, -4.323], [-2.077, 6.231, -4.323], [0.0, 10.385, -2.726], [-4.154, 6.231, -2.726], [-4.154, 10.385, -2.726], [-4.154, 14.54, -2.726], [0.0, 2.077, -2.726], [0.0, 6.231, -2.726], [0.0, 12.462, -1.363], [-4.154, 8.308, -1.363], [-4.154, 12.462, -1.363], [0.0, 0.0, -1.363], [0.0, 4.154, -1.363], [0.0, 8.308, -1.363], [-2.077, 12.462, 0.0], [-6.231, 8.308, 0.0], [2.077, 4.154, 0.0], [2.077, 8.308, 0.0], [-2.077, 4.154, 0.0], [-2.077, 8.308, 0.0], [-2.077, 10.385, 1.597], [-2.077, 14.54, 1.597], [-6.231, 10.385, 1.597], [2.077, 6.231, 1.597], [2.077, 10.385, 1.597], [-2.077, 6.231, 1.597], [0.0, 10.385, 3.195], [-4.154, 6.231, 3.195], [-4.154, 10.385, 3.195], [-4.154, 14.54, 3.195], [0.0, 2.077, 3.195], [0.0, 6.231, 3.195], [0.0, 12.462, 4.557], [-4.154, 8.308, 4.557], [-4.154, 12.462, 4.557], [0.0, 0.0, 4.557], [0.0, 4.154, 4.557], [0.0, 8.308, 4.557], [-2.094, 12.427, 5.835], [-6.24, 8.345, 6.031], [2.081, 3.967, 6.018], [2.073, 8.114, 5.914], [-2.043, 4.177, 5.891], [-2.09, 8.247, 5.915], [-2.344, 14.436, 7.457], [-1.964, 1.99, 7.262], [-2.063, 10.354, 7.419], [-1.917, 6.203, 7.566], [2.148, 6.02, 7.638], [-6.211, 10.282, 7.939], [-4.258, 5.914, 8.856], [0.121, 10.759, 9.018], [-0.705, 1.629, 9.49], [0.134, 7.112, 9.199], [-3.431, 11.199, 9.502], [-4.159, 14.811, 9.449], [-1.997, 7.649, 10.478], [-1.552, 10.056, 10.681], [-2.591, 13.246, 10.463], [-5.575, 10.546, 10.556], [-7.118, 8.436, 10.616], [1.776, 5.836, 10.565], [1.208, 9.098, 10.577], [0.484, 3.582, 10.613], [-3.979, 4.276, 10.682], [-4.645, 7.326, 10.78], [-4.695, 12.7, 11.506], [-3.783, 9.392, 11.661], [-2.214, 2.891, 11.528], [-3.071, 6.014, 11.975], [2.657, 7.721, 11.868], [-0.333, 8.736, 12.415], [-1.299, 11.86, 12.429], [0.392, 5.448, 12.451], [-6.164, 6.897, 12.522], [-7.038, 10.279, 12.512], [-0.479, 3.366, 13.141], [-3.793, 16.538, 13.204], [-2.178, 9.853, 13.434], [-2.951, 13.241, 13.284], [-4.914, 10.98, 13.337], [-1.286, 6.802, 13.256], [2.629, 5.814, 13.32], [1.761, 9.449, 13.352], [-3.241, 4.122, 13.413], [-4.085, 7.64, 13.501], [-0.09, 10.525, 14.44], [-4.953, 5.544, 14.377], [-5.83, 8.939, 14.376], [1.592, 3.906, 14.321], [0.936, 7.289, 14.348], [-2.485, 8.081, 15.255], [-3.356, 11.388, 15.13], [-4.138, 14.677, 15.133], [-0.844, 1.437, 15.143], [-1.688, 4.722, 15.151], [-1.654, 10.121, 16.176], [-2.436, 13.347, 16.088], [-7.459, 8.401, 16.039], [0.037, 3.432, 16.054], [-0.766, 6.707, 16.051], [1.146, 9.07, 16.107], [0.34, 12.376, 16.138], [-4.648, 7.419, 16.177], [-5.5, 10.746, 16.116], [2.012, 5.714, 16.075], [-2.078, 2.764, 17.089], [-2.916, 6.085, 17.094], [-3.783, 9.433, 17.139], [-4.57, 12.738, 17.094], [2.883, 7.735, 17.062], [-0.453, 8.571, 17.884], [-1.247, 11.909, 17.911], [-6.247, 6.916, 17.889], [-7.08, 10.25, 17.879], [0.425, 5.256, 17.851], [-2.156, 9.908, 18.901], [-2.971, 13.22, 18.846], [-3.811, 16.552, 18.812], [-0.487, 3.27, 18.844], [-1.301, 6.539, 18.846], [1.695, 9.25, 18.849], [-3.262, 4.24, 18.861], [-4.105, 7.591, 18.893], [-4.947, 10.906, 18.889], [2.555, 5.912, 18.827], [-0.016, 10.556, 19.857], [-4.985, 5.567, 19.818], [-5.838, 8.901, 19.83], [1.64, 3.911, 19.831], [0.822, 7.234, 19.814], [-2.47, 8.057, 20.625], [-3.35, 11.377, 20.639], [-4.156, 14.73, 20.597], [-0.864, 1.418, 20.597], [-1.68, 4.718, 20.632], [-1.609, 10.077, 21.637], [-2.446, 13.391, 21.576], [-7.432, 8.448, 21.591], [0.056, 3.401, 21.62], [-0.765, 6.713, 21.622], [1.156, 9.064, 21.603], [0.318, 12.426, 21.597], [-4.615, 7.373, 21.609], [-5.474, 10.714, 21.674], [2.0, 5.764, 21.553]]}}, {"contact_face": "(110)", "contact_strains_percent": [4.8, 2.2], "area_angstrom2": 86.3, "formula": "As38Ga20In22Ir40Si36", "electron_barrier_eV": 0.06, "hole_barrier_eV": 0.46, "interface_energy_J_per_m2": 1.2, "rough_electron_barriers_at_the_semiconductors_upper_and_lower_faces_from_the_field_in_its_middle_eV": [-0.02, 0.14], "depth_of_the_deepest_atom_whose_bonding_differs_from_the_bulks_angstrom": 4.3, "k_mesh": [4, 4, 1], "largest_force_eV_per_angstrom": 0.045, "relaxation_settled": true, "thickest_mixed_layer_angstrom": 0.0, "contact_atoms": 76, "contact_atoms_over_3.6_angstrom_from_the_semiconductors": 43, "structure_from_the_learned_potential": {"lattice_angstrom": [[4.154, 8.308, 0.0], [-8.308, 4.154, 0.0], [-2.285, -2.107, 36.356]], "species": ["Si", "Si", "Ir", "Ir", "Ir", "Ir", "Si", "Si", "Si", "Si", "Ir", "Ir", "Ir", "Ir", "Si", "Si", "Si", "Si", "Ir", "Ir", "Ir", "Ir", "As", "As", "As", "In", "In", "In", "In", "In", "As", "As", "As", "As", "As", "Ga", "Ga", "Ga", "Ga", "Ga", "As", "As", "As", "As", "As", "In", "In", "In", "In", "In", "As", "As", "As", "As", "As", "Ga", "Ga", "Ga", "Ga", "Ga", "As", "As", "As", "As", "As", "In", "In", "In", "In", "In", "As", "As", "As", "As", "As", "Ga", "Ga", "Ga", "Ga", "Ga", "As", "As", "As", "As", "As", "In", "In", "In", "In", "In", "As", "As", "As", "As", "In", "As", "Ga", "In", "Ga", "Ga", "Ga", "Ga", "Ir", "Ir", "Ir", "Ir", "Si", "Si", "Si", "Si", "Ir", "Ir", "Ir", "Ir", "Si", "Si", "Si", "Si", "Ir", "Ir", "Ir", "Ir", "Si", "Si", "Si", "Si", "Ir", "Ir", "Ir", "Ir", "Si", "Si", "Si", "Si", "Ir", "Ir", "Ir", "Ir", "Si", "Si", "Si", "Si", "Ir", "Ir", "Ir", "Ir", "Si", "Si", "Si", "Si", "Ir", "Ir", "Ir", "Ir", "Si", "Si"], "cartesian_positions_angstrom": [[-3.551, 7.663, -15.595], [-1.458, 1.434, -15.584], [-3.9, 12.01, -15.162], [-5.964, 7.82, -15.143], [-1.8, 5.75, -15.037], [0.262, 9.88, -15.022], [-6.222, 5.281, -14.613], [0.116, 7.341, -14.386], [0.163, 4.612, -14.206], [-1.879, 10.821, -14.231], [-0.024, 2.133, -13.892], [-2.116, 8.346, -13.818], [-4.198, 4.199, -13.818], [2.073, 6.07, -13.657], [-2.423, 2.221, -13.205], [-4.483, 8.515, -13.146], [-3.069, 6.154, -12.898], [3.421, 8.339, -12.866], [-5.6, 6.484, -12.639], [-3.475, 10.662, -12.559], [-1.524, 4.256, -12.468], [1.078, 8.422, -12.374], [1.132, 4.273, -11.877], [-5.758, 3.989, -11.866], [-1.234, 8.239, -11.5], [1.935, 6.733, -10.48], [-2.212, 2.299, -10.474], [-1.931, 5.848, -10.262], [-6.104, 6.225, -10.048], [-2.17, 10.262, -10.088], [-0.076, 2.046, -8.779], [-4.348, 10.422, -8.717], [-4.131, 2.132, -8.63], [0.071, 6.207, -8.622], [-3.989, 6.203, -8.583], [-4.147, 4.15, -7.209], [-4.166, 8.333, -7.292], [-0.033, 0.019, -7.318], [0.037, 4.109, -7.324], [-0.002, 8.314, -7.301], [-6.265, 4.157, -5.926], [2.082, 4.132, -5.925], [2.068, 8.313, -5.923], [-2.031, 4.146, -5.917], [-2.081, 8.332, -5.938], [-2.077, 10.385, -4.323], [-6.231, 6.231, -4.323], [2.077, 6.231, -4.323], [-2.077, 2.077, -4.323], [-2.077, 6.231, -4.323], [-4.154, 2.077, -2.726], [-4.154, 6.231, -2.726], [-4.154, 10.385, -2.726], [0.0, 2.077, -2.726], [0.0, 6.231, -2.726], [-4.154, 4.154, -1.363], [-4.154, 8.308, -1.363], [0.0, 0.0, -1.363], [0.0, 4.154, -1.363], [0.0, 8.308, -1.363], [-6.231, 4.154, 0.0], [2.077, 4.154, 0.0], [2.077, 8.308, 0.0], [-2.077, 4.154, 0.0], [-2.077, 8.308, 0.0], [-2.077, 10.385, 1.597], [-6.231, 6.231, 1.597], [2.077, 6.231, 1.597], [-2.077, 2.077, 1.597], [-2.077, 6.231, 1.597], [-4.154, 2.077, 3.195], [-4.154, 6.231, 3.195], [-4.154, 10.385, 3.195], [0.0, 2.077, 3.195], [0.0, 6.231, 3.195], [-4.154, 4.154, 4.557], [-4.154, 8.308, 4.557], [0.0, 0.0, 4.557], [0.0, 4.154, 4.557], [0.0, 8.308, 4.557], [-6.208, 4.181, 5.968], [2.059, 4.151, 5.95], [2.094, 8.213, 5.973], [-2.088, 4.165, 5.913], [-2.096, 8.26, 5.91], [-1.337, 2.055, 7.312], [-1.797, 10.334, 7.444], [-2.457, 6.219, 7.523], [-6.731, 6.276, 7.563], [1.914, 6.135, 7.653], [-3.356, 2.104, 8.986], [-0.501, 6.412, 9.19], [-4.51, 6.716, 9.263], [-2.759, 10.906, 9.849], [-4.728, 4.108, 9.922], [0.406, 2.286, 10.222], [-0.102, 8.563, 10.293], [2.378, 5.752, 10.436], [3.977, 8.29, 10.939], [-1.79, 5.347, 11.068], [-2.068, 2.095, 11.31], [-3.71, 8.222, 11.335], [-4.23, 5.828, 11.882], [-1.943, 9.856, 11.957], [1.796, 7.913, 12.088], [-0.116, 3.781, 12.106], [-6.701, 6.015, 12.344], [-0.545, 8.044, 12.647], [-5.151, 3.678, 12.745], [0.963, 5.794, 12.825], [-5.616, 8.08, 13.199], [-7.581, 3.833, 13.317], [-3.551, 1.81, 13.444], [-1.432, 5.963, 13.478], [-3.708, 9.707, 13.638], [-1.683, 3.403, 13.789], [-3.64, 6.923, 14.052], [2.675, 8.956, 14.077], [-3.775, 4.419, 14.6], [2.474, 6.418, 14.633], [0.366, 2.244, 14.619], [-1.796, 8.557, 14.647], [-6.223, 4.535, 15.118], [0.035, 6.59, 15.205], [1.555, 4.275, 15.388], [-0.567, 10.58, 15.459], [-5.108, 6.547, 15.984], [1.165, 8.624, 16.008], [-2.982, 10.756, 15.966], [-0.92, 4.473, 16.013], [-3.26, 8.155, 16.462], [-1.15, 1.961, 16.462], [3.178, 7.499, 16.759], [-3.069, 5.433, 16.78], [-5.357, 9.111, 17.278], [-3.291, 2.89, 17.298], [-7.467, 4.987, 17.288], [-1.228, 7.066, 17.29], [-5.741, 3.075, 17.798], [0.492, 5.146, 17.817], [-6.307, 7.012, 18.118], [-0.084, 9.091, 18.102], [-4.578, 5.089, 18.637], [1.642, 7.182, 18.606], [-2.521, 9.266, 18.602], [-0.437, 3.05, 18.634], [-2.729, 6.718, 19.167], [3.474, 8.82, 19.13], [-4.641, 10.201, 19.4], [-2.571, 3.998, 19.487], [-4.876, 7.648, 19.938], [1.324, 9.77, 19.907], [-2.801, 11.828, 19.892], [-0.724, 5.596, 19.981], [-1.113, 9.91, 20.478], [0.938, 3.709, 20.532]]}, "structure_relaxed_in_r2scan": {"lattice_angstrom": [[4.154, 8.308, 0.0], [-8.308, 4.154, 0.0], [-2.295, -2.176, 36.344]], "species": ["Si", "Si", "Ir", "Ir", "Ir", "Ir", "Si", "Si", "Si", "Si", "Ir", "Ir", "Ir", "Ir", "Si", "Si", "Si", "Si", "Ir", "Ir", "Ir", "Ir", "As", "As", "As", "In", "In", "In", "In", "In", "As", "As", "As", "As", "As", "Ga", "Ga", "Ga", "Ga", "Ga", "As", "As", "As", "As", "As", "In", "In", "In", "In", "In", "As", "As", "As", "As", "As", "Ga", "Ga", "Ga", "Ga", "Ga", "As", "As", "As", "As", "As", "In", "In", "In", "In", "In", "As", "As", "As", "As", "As", "Ga", "Ga", "Ga", "Ga", "Ga", "As", "As", "As", "As", "As", "In", "In", "In", "In", "In", "As", "As", "As", "As", "In", "As", "Ga", "In", "Ga", "Ga", "Ga", "Ga", "Ir", "Ir", "Ir", "Ir", "Si", "Si", "Si", "Si", "Ir", "Ir", "Ir", "Ir", "Si", "Si", "Si", "Si", "Ir", "Ir", "Ir", "Ir", "Si", "Si", "Si", "Si", "Ir", "Ir", "Ir", "Ir", "Si", "Si", "Si", "Si", "Ir", "Ir", "Ir", "Ir", "Si", "Si", "Si", "Si", "Ir", "Ir", "Ir", "Ir", "Si", "Si", "Si", "Si", "Ir", "Ir", "Ir", "Ir", "Si", "Si"], "cartesian_positions_angstrom": [[-3.512, 7.695, -15.57], [-1.417, 1.482, -15.572], [-3.894, 12.041, -15.159], [-5.908, 7.866, -15.133], [-1.798, 5.752, -15.022], [0.313, 9.92, -15.002], [-6.205, 5.28, -14.612], [0.154, 7.365, -14.356], [0.173, 4.644, -14.215], [-1.824, 10.86, -14.233], [0.028, 2.138, -13.843], [-2.056, 8.391, -13.829], [-4.177, 4.228, -13.844], [2.07, 6.038, -13.574], [-2.367, 2.232, -13.211], [-4.415, 8.558, -13.114], [-3.07, 6.214, -12.876], [3.428, 8.374, -12.81], [-5.526, 6.513, -12.671], [-3.449, 10.721, -12.589], [-1.549, 4.302, -12.494], [1.126, 8.466, -12.303], [1.072, 4.177, -11.879], [-5.708, 3.981, -11.848], [-1.192, 8.195, -11.503], [1.94, 6.658, -10.512], [-2.232, 2.279, -10.48], [-1.957, 5.819, -10.247], [-6.092, 6.164, -10.073], [-2.245, 10.203, -10.113], [-0.086, 2.042, -8.79], [-4.381, 10.401, -8.686], [-4.184, 2.133, -8.65], [0.07, 6.185, -8.624], [-4.0, 6.206, -8.568], [-4.169, 4.139, -7.213], [-4.179, 8.325, -7.272], [-0.05, 0.015, -7.322], [0.031, 4.094, -7.325], [-0.018, 8.314, -7.322], [-6.282, 4.157, -5.923], [2.071, 4.129, -5.911], [2.047, 8.315, -5.925], [-2.047, 4.141, -5.921], [-2.086, 8.328, -5.933], [-2.077, 10.385, -4.323], [-6.231, 6.231, -4.323], [2.077, 6.231, -4.323], [-2.077, 2.077, -4.323], [-2.077, 6.231, -4.323], [-4.154, 2.077, -2.726], [-4.154, 6.231, -2.726], [-4.154, 10.385, -2.726], [0.0, 2.077, -2.726], [0.0, 6.231, -2.726], [-4.154, 4.154, -1.363], [-4.154, 8.308, -1.363], [0.0, 0.0, -1.363], [0.0, 4.154, -1.363], [0.0, 8.308, -1.363], [-6.231, 4.154, 0.0], [2.077, 4.154, 0.0], [2.077, 8.308, 0.0], [-2.077, 4.154, 0.0], [-2.077, 8.308, 0.0], [-2.077, 10.385, 1.597], [-6.231, 6.231, 1.597], [2.077, 6.231, 1.597], [-2.077, 2.077, 1.597], [-2.077, 6.231, 1.597], [-4.154, 2.077, 3.195], [-4.154, 6.231, 3.195], [-4.154, 10.385, 3.195], [0.0, 2.077, 3.195], [0.0, 6.231, 3.195], [-4.154, 4.154, 4.557], [-4.154, 8.308, 4.557], [0.0, 0.0, 4.557], [0.0, 4.154, 4.557], [0.0, 8.308, 4.557], [-6.198, 4.186, 5.959], [2.069, 4.155, 5.95], [2.079, 8.213, 5.959], [-2.093, 4.166, 5.899], [-2.088, 8.297, 5.897], [-1.331, 2.046, 7.299], [-1.737, 10.356, 7.457], [-2.464, 6.246, 7.479], [-6.778, 6.269, 7.553], [1.888, 6.146, 7.667], [-3.363, 2.146, 8.995], [-0.525, 6.428, 9.164], [-4.491, 6.758, 9.221], [-2.732, 10.938, 9.85], [-4.767, 4.185, 9.9], [0.439, 2.258, 10.273], [-0.048, 8.565, 10.286], [2.334, 5.764, 10.467], [3.986, 8.272, 10.962], [-1.786, 5.346, 11.067], [-2.057, 2.148, 11.349], [-3.732, 8.212, 11.35], [-4.222, 5.826, 11.93], [-1.966, 9.866, 11.983], [1.78, 7.939, 12.105], [-0.125, 3.801, 12.137], [-6.691, 6.008, 12.356], [-0.553, 8.071, 12.64], [-5.154, 3.706, 12.762], [0.946, 5.807, 12.85], [-5.633, 8.108, 13.201], [-7.597, 3.844, 13.343], [-3.571, 1.828, 13.462], [-1.448, 6.003, 13.461], [-3.739, 9.704, 13.656], [-1.677, 3.411, 13.824], [-3.665, 6.938, 14.076], [2.69, 8.993, 14.092], [-3.769, 4.395, 14.669], [2.458, 6.429, 14.645], [0.385, 2.256, 14.673], [-1.821, 8.575, 14.64], [-6.222, 4.536, 15.13], [0.026, 6.566, 15.211], [1.543, 4.292, 15.416], [-0.597, 10.577, 15.474], [-5.109, 6.533, 16.009], [1.164, 8.628, 15.991], [-3.002, 10.765, 15.981], [-0.938, 4.471, 16.045], [-3.263, 8.142, 16.464], [-1.138, 1.945, 16.487], [3.176, 7.516, 16.77], [-3.073, 5.453, 16.81], [-5.352, 9.103, 17.279], [-3.286, 2.877, 17.292], [-7.449, 4.981, 17.326], [-1.233, 7.074, 17.273], [-5.732, 3.052, 17.804], [0.499, 5.104, 17.842], [-6.295, 7.015, 18.142], [-0.087, 9.08, 18.091], [-4.559, 5.038, 18.674], [1.626, 7.161, 18.589], [-2.52, 9.258, 18.595], [-0.426, 3.014, 18.688], [-2.68, 6.669, 19.174], [3.481, 8.776, 19.137], [-4.649, 10.18, 19.402], [-2.554, 3.98, 19.515], [-4.83, 7.61, 19.946], [1.357, 9.752, 19.881], [-2.802, 11.796, 19.899], [-0.706, 5.545, 20.035], [-1.092, 9.842, 20.457], [0.978, 3.671, 20.558]]}}, {"contact_face": "(100)", "contact_strains_percent": [4.8, 0.9], "area_angstrom2": 86.3, "formula": "As46Ga20In20Ir48Si43", "electron_barrier_eV": 0.08, "hole_barrier_eV": 0.44, "interface_energy_J_per_m2": 1.44, "rough_electron_barriers_at_the_semiconductors_upper_and_lower_faces_from_the_field_in_its_middle_eV": [0.24, -0.07], "k_mesh": [4, 4, 1], "largest_force_eV_per_angstrom": 0.088, "relaxation_settled": true, "thickest_mixed_layer_angstrom": 0.0, "contact_atoms": 91, "contact_atoms_over_3.6_angstrom_from_the_semiconductors": 64, "structure_from_the_learned_potential": {"lattice_angstrom": [[4.154, 8.308, 0.0], [-8.308, 4.154, 0.0], [4.995, 1.334, 40.752]], "species": ["Si", "Si", "Si", "Si", "Si", "Si", "Si", "Si", "Ir", "Ir", "Ir", "Ir", "Ir", "Ir", "Ir", "Ir", "Si", "Si", "Si", "As", "As", "As", "As", "As", "As", "In", "In", "In", "In", "In", "As", "As", "As", "As", "As", "Ga", "Ga", "Ga", "Ga", "Ga", "As", "As", "As", "As", "As", "In", "In", "In", "In", "In", "As", "As", "As", "As", "As", "Ga", "Ga", "Ga", "Ga", "Ga", "As", "As", "As", "As", "As", "In", "In", "In", "In", "In", "As", "As", "As", "As", "As", "Ga", "Ga", "Ga", "Ga", "Ga", "As", "As", "As", "As", "As", "In", "In", "In", "In", "In", "As", "As", "As", "As", "As", "Ga", "Ga", "Ga", "As", "Ga", "As", "As", "Ga", "As", "As", "Ir", "Ir", "Ir", "Ir", "Ir", "Ir", "Ir", "Ir", "Si", "Si", "Si", "Si", "Si", "Si", "Si", "Si", "Ir", "Ir", "Ir", "Ir", "Ir", "Ir", "Ir", "Ir", "Si", "Si", "Si", "Si", "Si", "Si", "Si", "Si", "Ir", "Ir", "Ir", "Ir", "Ir", "Ir", "Ir", "Ir", "Si", "Si", "Si", "Si", "Si", "Si", "Si", "Si", "Ir", "Ir", "Ir", "Ir", "Ir", "Ir", "Ir", "Ir", "Si", "Si", "Si", "Si", "Si", "Si", "Si", "Si", "Ir", "Ir", "Ir", "Ir", "Ir", "Ir", "Ir", "Ir"], "cartesian_positions_angstrom": [[-4.899, 7.757, -15.894], [-2.779, 1.537, -15.906], [0.304, 2.523, -15.862], [-1.751, 8.825, -15.85], [0.89, 6.135, -15.239], [-5.405, 4.036, -15.216], [-2.308, 5.313, -15.19], [-4.428, 11.455, -15.082], [1.718, 8.086, -14.144], [-1.035, 7.149, -14.132], [-7.272, 5.043, -14.117], [-4.444, 5.983, -14.092], [-0.366, 10.228, -14.099], [1.548, 4.007, -14.07], [-1.511, 2.965, -14.053], [-3.87, 9.205, -13.981], [-0.451, 4.96, -13.289], [-3.596, 3.911, -13.3], [2.497, 5.965, -13.027], [-2.469, 10.954, -13.0], [-0.931, 0.989, -12.687], [-3.0, 7.389, -12.613], [-6.181, 6.452, -12.445], [0.056, 8.547, -12.369], [-1.947, 3.832, -11.591], [2.162, 6.688, -10.434], [-2.113, 11.12, -10.217], [-2.17, 6.316, -10.27], [-1.995, 1.45, -10.081], [-6.223, 5.639, -9.953], [0.039, 6.281, -8.816], [-4.166, 10.408, -8.698], [-0.034, 10.376, -8.72], [-4.131, 6.23, -8.553], [0.015, 2.064, -8.522], [-4.092, 4.099, -7.266], [-4.151, 8.362, -7.285], [-0.006, -0.041, -7.22], [0.008, 4.227, -7.33], [-0.053, 8.308, -7.343], [-6.2, 4.14, -5.912], [2.072, 4.174, -5.94], [2.031, 8.303, -5.931], [-2.035, 4.157, -5.915], [-2.08, 8.309, -5.924], [-2.077, 10.385, -4.323], [-6.231, 6.231, -4.323], [2.077, 6.231, -4.323], [-2.077, 2.077, -4.323], [-2.077, 6.231, -4.323], [-4.154, 2.077, -2.726], [-4.154, 6.231, -2.726], [-4.154, 10.385, -2.726], [0.0, 2.077, -2.726], [0.0, 6.231, -2.726], [-4.154, 4.154, -1.363], [-4.154, 8.308, -1.363], [0.0, 0.0, -1.363], [0.0, 4.154, -1.363], [0.0, 8.308, -1.363], [-6.231, 4.154, 0.0], [2.077, 4.154, 0.0], [2.077, 8.308, 0.0], [-2.077, 4.154, 0.0], [-2.077, 8.308, 0.0], [-2.077, 10.385, 1.597], [-6.231, 6.231, 1.597], [2.077, 6.231, 1.597], [-2.077, 2.077, 1.597], [-2.077, 6.231, 1.597], [-4.154, 2.077, 3.195], [-4.154, 6.231, 3.195], [-4.154, 10.385, 3.195], [0.0, 2.077, 3.195], [0.0, 6.231, 3.195], [-4.154, 4.154, 4.557], [-4.154, 8.308, 4.557], [0.0, 0.0, 4.557], [0.0, 4.154, 4.557], [0.0, 8.308, 4.557], [-6.213, 4.168, 5.933], [2.076, 4.058, 5.886], [2.079, 8.343, 5.964], [-2.096, 4.096, 5.953], [-2.077, 8.289, 5.913], [1.947, 6.161, 7.389], [-2.097, 10.386, 7.485], [-2.206, 6.189, 7.511], [-6.183, 6.188, 7.615], [-1.974, 2.076, 7.677], [-4.246, 10.487, 8.989], [-0.061, 5.803, 8.994], [-4.148, 7.018, 9.037], [-0.075, 10.314, 9.217], [0.126, 2.289, 9.318], [-0.254, 7.991, 9.835], [3.929, 8.394, 10.259], [-4.059, 5.926, 11.121], [-1.592, 4.072, 11.294], [-3.893, 10.017, 11.302], [1.471, 5.246, 11.346], [-4.737, 2.807, 11.632], [-7.22, 5.996, 11.874], [2.026, 8.736, 11.991], [-1.326, 7.687, 12.015], [-4.042, 12.187, 12.862], [-5.274, 4.811, 12.925], [-2.415, 5.703, 12.975], [0.776, 6.886, 13.014], [-2.131, 9.828, 13.006], [-2.725, 2.71, 13.029], [0.226, 3.942, 13.026], [-5.21, 9.124, 13.184], [-0.71, 1.813, 14.013], [-3.228, 7.9, 14.031], [0.045, 9.185, 14.065], [-6.009, 7.014, 14.043], [-6.626, 3.333, 14.696], [-3.506, 4.36, 14.762], [2.69, 6.666, 14.735], [-0.435, 5.515, 14.802], [-5.537, 5.233, 15.671], [-0.27, 0.159, 15.686], [-2.49, 6.321, 15.723], [0.636, 7.46, 15.733], [-2.739, 2.222, 15.759], [0.422, 3.275, 15.755], [-1.853, 9.436, 15.746], [-4.905, 8.415, 15.854], [-3.814, 10.382, 16.765], [1.417, 5.254, 16.776], [-4.81, 3.01, 16.742], [-1.661, 4.125, 16.774], [-1.208, 7.769, 17.441], [-4.304, 6.723, 17.472], [1.949, 8.813, 17.439], [-7.377, 5.726, 17.449], [-2.275, 5.84, 18.44], [-5.379, 4.794, 18.406], [0.83, 6.916, 18.449], [3.977, 7.962, 18.413], [-1.94, 9.966, 18.484], [-5.036, 8.948, 18.546], [-2.94, 2.689, 18.502], [0.188, 3.77, 18.488], [-3.012, 8.043, 19.495], [-6.109, 7.011, 19.495], [0.099, 9.099, 19.483], [-0.911, 1.84, 19.477], [-0.41, 5.462, 20.166], [-3.52, 4.399, 20.158], [2.705, 6.522, 20.162], [-6.63, 3.372, 20.154], [-2.446, 6.324, 21.159], [-5.539, 5.29, 21.136], [0.678, 7.376, 21.169], [3.816, 8.42, 21.141], [-1.757, 9.477, 21.21], [-4.869, 8.455, 21.251], [-2.785, 2.216, 21.244], [0.338, 3.257, 21.2], [-3.783, 10.382, 22.188], [1.424, 5.198, 22.201], [-4.806, 3.088, 22.193], [-1.702, 4.125, 22.207], [-1.199, 7.735, 22.865], [-4.293, 6.737, 22.858], [1.956, 8.806, 22.896], [-7.393, 5.71, 22.856], [-2.312, 5.812, 23.897], [-5.363, 4.807, 23.866], [0.826, 6.9, 23.904], [4.008, 7.949, 23.87], [-1.943, 9.937, 23.918], [-5.018, 8.98, 23.975], [-2.946, 2.701, 24.001], [0.176, 3.764, 23.902]]}, "structure_relaxed_in_r2scan": {"lattice_angstrom": [[4.154, 8.308, 0.0], [-8.308, 4.154, 0.0], [4.984, 1.303, 40.731]], "species": ["Si", "Si", "Si", "Si", "Si", "Si", "Si", "Si", "Ir", "Ir", "Ir", "Ir", "Ir", "Ir", "Ir", "Ir", "Si", "Si", "Si", "As", "As", "As", "As", "As", "As", "In", "In", "In", "In", "In", "As", "As", "As", "As", "As", "Ga", "Ga", "Ga", "Ga", "Ga", "As", "As", "As", "As", "As", "In", "In", "In", "In", "In", "As", "As", "As", "As", "As", "Ga", "Ga", "Ga", "Ga", "Ga", "As", "As", "As", "As", "As", "In", "In", "In", "In", "In", "As", "As", "As", "As", "As", "Ga", "Ga", "Ga", "Ga", "Ga", "As", "As", "As", "As", "As", "In", "In", "In", "In", "In", "As", "As", "As", "As", "As", "Ga", "Ga", "Ga", "As", "Ga", "As", "As", "Ga", "As", "As", "Ir", "Ir", "Ir", "Ir", "Ir", "Ir", "Ir", "Ir", "Si", "Si", "Si", "Si", "Si", "Si", "Si", "Si", "Ir", "Ir", "Ir", "Ir", "Ir", "Ir", "Ir", "Ir", "Si", "Si", "Si", "Si", "Si", "Si", "Si", "Si", "Ir", "Ir", "Ir", "Ir", "Ir", "Ir", "Ir", "Ir", "Si", "Si", "Si", "Si", "Si", "Si", "Si", "Si", "Ir", "Ir", "Ir", "Ir", "Ir", "Ir", "Ir", "Ir", "Si", "Si", "Si", "Si", "Si", "Si", "Si", "Si", "Ir", "Ir", "Ir", "Ir", "Ir", "Ir", "Ir", "Ir"], "cartesian_positions_angstrom": [[-4.885, 7.765, -15.896], [-2.761, 1.54, -15.872], [0.33, 2.532, -15.833], [-1.715, 8.829, -15.862], [0.915, 6.167, -15.242], [-5.382, 4.044, -15.209], [-2.317, 5.356, -15.193], [-4.398, 11.488, -15.1], [1.742, 8.106, -14.09], [-1.005, 7.157, -14.105], [-7.227, 5.033, -14.063], [-4.464, 5.997, -14.058], [-0.364, 10.254, -14.034], [1.584, 4.044, -14.053], [-1.554, 2.976, -13.992], [-3.816, 9.273, -13.988], [-0.429, 4.96, -13.342], [-3.622, 3.937, -13.265], [2.53, 5.988, -13.08], [-2.46, 11.001, -12.976], [-0.92, 1.005, -12.631], [-2.994, 7.423, -12.651], [-6.171, 6.526, -12.398], [0.124, 8.543, -12.328], [-1.932, 3.98, -11.592], [2.131, 6.25, -10.463], [-2.141, 11.155, -10.254], [-2.189, 6.425, -10.282], [-2.035, 1.714, -10.165], [-6.224, 5.611, -9.928], [0.016, 6.258, -8.811], [-4.178, 10.403, -8.705], [-0.068, 10.359, -8.733], [-4.124, 6.235, -8.547], [-0.023, 2.058, -8.535], [-4.098, 4.09, -7.275], [-4.161, 8.357, -7.279], [-0.035, -0.037, -7.223], [-0.017, 4.207, -7.318], [-0.035, 8.306, -7.343], [-6.214, 4.139, -5.926], [2.06, 4.17, -5.942], [2.02, 8.3, -5.921], [-2.05, 4.155, -5.91], [-2.079, 8.309, -5.933], [-2.077, 10.385, -4.323], [-6.231, 6.231, -4.323], [2.077, 6.231, -4.323], [-2.077, 2.077, -4.323], [-2.077, 6.231, -4.323], [-4.154, 2.077, -2.726], [-4.154, 6.231, -2.726], [-4.154, 10.385, -2.726], [0.0, 2.077, -2.726], [0.0, 6.231, -2.726], [-4.154, 4.154, -1.363], [-4.154, 8.308, -1.363], [0.0, 0.0, -1.363], [0.0, 4.154, -1.363], [0.0, 8.308, -1.363], [-6.231, 4.154, 0.0], [2.077, 4.154, 0.0], [2.077, 8.308, 0.0], [-2.077, 4.154, 0.0], [-2.077, 8.308, 0.0], [-2.077, 10.385, 1.597], [-6.231, 6.231, 1.597], [2.077, 6.231, 1.597], [-2.077, 2.077, 1.597], [-2.077, 6.231, 1.597], [-4.154, 2.077, 3.195], [-4.154, 6.231, 3.195], [-4.154, 10.385, 3.195], [0.0, 2.077, 3.195], [0.0, 6.231, 3.195], [-4.154, 4.154, 4.557], [-4.154, 8.308, 4.557], [0.0, 0.0, 4.557], [0.0, 4.154, 4.557], [0.0, 8.308, 4.557], [-6.213, 4.178, 5.919], [2.078, 4.053, 5.88], [2.073, 8.337, 5.948], [-2.098, 4.12, 5.943], [-2.073, 8.294, 5.908], [1.957, 6.159, 7.389], [-2.099, 10.399, 7.485], [-2.185, 6.211, 7.53], [-6.17, 6.185, 7.622], [-1.956, 2.081, 7.642], [-4.249, 10.529, 8.984], [-0.04, 5.868, 9.006], [-4.138, 7.036, 9.038], [-0.07, 10.392, 9.21], [0.124, 2.32, 9.268], [-0.225, 8.067, 9.846], [3.919, 8.434, 10.244], [-4.092, 5.97, 11.132], [-1.583, 4.102, 11.292], [-3.898, 10.024, 11.3], [1.499, 5.254, 11.327], [-4.772, 2.825, 11.628], [-7.253, 6.023, 11.865], [2.012, 8.783, 11.916], [-1.288, 7.649, 12.031], [-4.067, 12.201, 12.858], [-5.334, 4.835, 12.912], [-2.465, 5.685, 12.964], [0.866, 6.923, 13.01], [-2.116, 9.801, 12.986], [-2.743, 2.734, 12.995], [0.232, 3.959, 12.992], [-5.199, 9.047, 13.172], [-0.735, 1.825, 14.022], [-3.219, 7.892, 14.033], [0.066, 9.174, 14.089], [-6.036, 7.01, 14.089], [-6.639, 3.278, 14.686], [-3.493, 4.324, 14.769], [2.711, 6.591, 14.757], [-0.42, 5.541, 14.797], [-5.536, 5.174, 15.651], [-0.26, 0.136, 15.689], [-2.517, 6.3, 15.72], [0.688, 7.475, 15.738], [-2.657, 2.204, 15.736], [0.407, 3.275, 15.74], [-1.906, 9.364, 15.724], [-4.891, 8.409, 15.856], [-3.814, 10.385, 16.774], [1.414, 5.247, 16.767], [-4.799, 2.959, 16.71], [-1.666, 4.154, 16.752], [-1.195, 7.764, 17.435], [-4.302, 6.714, 17.502], [1.953, 8.817, 17.456], [-7.395, 5.722, 17.452], [-2.253, 5.832, 18.448], [-5.394, 4.775, 18.4], [0.842, 6.896, 18.458], [3.979, 7.942, 18.433], [-1.932, 9.969, 18.46], [-5.03, 8.942, 18.545], [-2.944, 2.696, 18.476], [0.18, 3.766, 18.469], [-3.0, 8.034, 19.474], [-6.113, 6.997, 19.473], [0.107, 9.089, 19.465], [-0.913, 1.827, 19.462], [-0.407, 5.454, 20.171], [-3.519, 4.394, 20.152], [2.706, 6.516, 20.178], [-6.625, 3.362, 20.155], [-2.454, 6.339, 21.173], [-5.539, 5.3, 21.147], [0.671, 7.393, 21.183], [3.819, 8.436, 21.157], [-1.753, 9.47, 21.192], [-4.872, 8.464, 21.261], [-2.78, 2.207, 21.231], [0.337, 3.259, 21.193], [-3.779, 10.384, 22.166], [1.416, 5.201, 22.171], [-4.804, 3.085, 22.162], [-1.703, 4.127, 22.175], [-1.211, 7.748, 22.863], [-4.29, 6.736, 22.871], [1.958, 8.784, 22.892], [-7.386, 5.714, 22.85], [-2.288, 5.792, 23.901], [-5.356, 4.781, 23.874], [0.795, 6.852, 23.908], [4.039, 7.934, 23.873], [-1.95, 9.916, 23.91], [-5.011, 8.95, 24.007], [-2.933, 2.679, 23.992], [0.214, 3.74, 23.911]]}}], "notes_on_the_results": {"notes": ["in cell 4 the two interfaces together are rich in the semiconductor's anions, as the search could choose among a face's endings and add atoms; a real contact with fewer to draw on could have another barrier", "at electron barriers under 0.17 eV the Fermi level is inside r²SCAN's own conduction band, whose electrons may hold the barrier up", "the search could add or remove atoms at the chemical potentials given, as if from a reservoir, and the interface energy includes what that gained; had the two crystals been their only source, with pure elements left over or the alloy's proportions shifted, the same cells would give 1.61 J/m², or less if those elements reacted in turn", "the learned potential has this contact's own cell up to 5% from r²SCAN's, so its choice of cells, and the strain energy that the interface energy rests on, are less sure", "along (001) this ordered alloy is a stack of pure planes, and the search tried only three of each face's four endings, so which parent compound's layer meets the contact, and a surplus of up to a plane, may come from that limit or from only a slight preference", "the calculated gap is 0.2 to 0.4 eV narrower than the measured one"]}, "run_times": ["structure search with the learned potential PET-MAD, 6 runs (132 to 221 atoms): 828 to 1,432 s each on 16 vCPUs (AMD EPYC).", "r²SCAN relaxation in our DFT code, 3 runs (156 to 195 atoms): 458 to 1,402 s each on 16 vCPUs (AMD EPYC, Intel Xeon).", "r²SCAN single point in our DFT code (195 atoms): 406 s on 60 vCPUs (AMD EPYC).", "r²SCAN relaxation in our DFT code (205 atoms): 196 s on 60 vCPUs (Intel Xeon).", "r²SCAN single point in our DFT code, 3 runs (156 to 205 atoms): 218 to 570 s each on 60 vCPUs (AMD EPYC, Intel Xeon)."]}